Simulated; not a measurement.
{"formula": "C15H21NO3", "space_group": "P2_1", "property": "refractive index and optical absorption", "method": {"name": "r²SCAN+rVV10 by independent particles, moved to HSE06's gap, without excitons, local fields, phonons or spin–orbit coupling", "program": "dft", "known_error": "In our tests on three crystals of molecules or rare-gas atoms the refractive index was 6 to 9% too high, partly because their relaxed cells are denser than the measured ones."}, "notes": ["Local fields, which are strong in a molecule or a molecular ion, would lower the index most along its bonds, and can halve the birefringence, though they hardly changed a carbonate's.", "The onsets rest on HSE06's gap, which is too narrow in such crystals, and leave out excitons, which lower a real edge and so take back much of that error, or reverse it. In our two tests, that gap lay 0.3 and 0.4 eV above the measured edge of absorption.", "Coordinates of k are in the reciprocal axes of the conventional cell.", "The remaining notes are on the crystal's structure and ground state.", "In a crystal of molecules, the gap in r²SCAN+rVV10 was typically 35 to 45% narrower than by G₀W₀ in our tests."], "values": {"refractive_index_at_long_wavelengths": 1.69, "electronic_permittivity": 2.87, "refractive_index_at_589_nm": 1.72, "refractive_index_at_589_nm_by_polarisation": {"along b": 1.69, "perpendicular to the ab plane": 1.69, "along a": 1.79}, "birefringence_at_long_wavelengths": 0.096, "birefringence_at_589_nm": 0.105, "abbe_number": 30, "onset_of_direct_absorption_at_1_per_μm_eV": 4.24, "onset_above_band_gap_eV": 0.0, "onset_of_direct_absorption_at_10_per_μm_eV": 4.28, "direct_absorption_at_589_nm_per_μm": 0, "efficiency_of_an_ideal_solar_cell_0.5_μm_thick_by_direct_absorption_percent": 0.0}, "structure": {"cell": {"a": 9.224, "b": 4.889, "c": 14.245, "beta": 95.91}, "sites": [["C", "2a", 0.0035, 0, 0.0915], ["C", "2a", 0.0168, 0.778, 0.2341], ["C", "2a", 0.027, 0.4317, 0.3644], ["C", "2a", 0.0996, 0.5808, 0.2997], ["C", "2a", 0.1035, 0.2505, 0.4262], ["C", "2a", 0.1462, 0.2175, 0.7757], ["C", "2a", 0.1609, 0.4713, 0.9184], ["C", "2a", 0.1893, 0.1848, 0.6761], ["C", "2a", 0.2491, 0.5489, 0.3], ["C", "2a", 0.2531, 0.217, 0.4255], ["C", "2a", 0.3264, 0.3696, 0.3625], ["C", "2a", 0.3787, 0.4132, 0.8427], ["C", "2a", 0.3783, 0.1453, 0.1263], ["C", "2a", 0.4482, 0.6483, 0.591], ["C", "2a", 0.4573, 0.6805, 0.8681], ["H", "2a", 0.0371, 0.1948, 0.1258], ["H", "2a", 0.0307, 0.9856, 0.264], ["H", "2a", 0.0423, -0.006, 0.0217], ["H", "2a", 0.0449, 0.1331, 0.4746], ["H", "2a", 0.1579, 0.368, 0.6343], ["H", "2a", 0.1652, 0.0199, 0.813], ["H", "2a", 0.1915, 0.291, 0.9627], ["H", "2a", 0.2085, 0.6506, 0.9558], ["H", "2a", 0.3053, 0.1476, 0.6742], ["H", "2a", 0.3065, 0.6613, 0.2497], ["H", "2a", 0.3093, 0.0729, 0.4741], ["H", "2a", 0.3214, 0.3366, 0.1078], ["H", "2a", 0.3353, 0.6693, 0.6057], ["H", "2a", 0.3396, -0.0086, 0.0739], ["H", "2a", 0.3445, 0.0795, 0.194], ["H", "2a", 0.4094, 0.2587, 0.8979], ["H", "2a", 0.4182, 0.3367, 0.7779], ["H", "2a", 0.4217, 0.8316, 0.8141], ["H", "2a", 0.4271, 0.7593, 0.9354], ["H", "2a", 0.4545, 0.6693, 0.515], ["H", "2a", 0.4903, 0.4466, 0.6138], ["O", "2a", 0.0717, 0.7791, 0.1445], ["O", "2a", 0.1202, 0.9495, 0.6315], ["O", "2a", 0.4736, 0.3595, 0.3573], ["N", "2a", 0.2202, 0.4446, 0.8274]], "relaxed_in": "r²SCAN+rVV10", "starting_structure": "a measured one from the Crystallography Open Database"}, "ground_state": {"method": "r²SCAN+rVV10", "program": "dft", "energy_above_hull_meV_per_atom": 184, "magnetic_order": "none"}, "notes_on_the_results": {"notes": ["Every transition is moved up by 0.84 eV, which makes the least direct gap 4.24 eV, as in HSE06. That is also its band gap.", "The transition across r²SCAN+rVV10's least direct gap, at the zone-boundary point k = (0.5, 0, 0), is weak: its Kane energy 2|p|²/m is 0.80 eV, as a mean over polarisations. That is summed over the 2 transitions within about 0.03 eV of the lowest. The first transition at that point whose mean Kane energy is 1 eV or more lies 1.19 eV higher. But absorption is strong just above that gap, so the transition across the least direct gap doesn't describe the edge.", "Some polarisation reaches 1 per μm at 4.24 eV, and at 4.76 eV all of them do, a spread of 0.52 eV. The first polarisation lies along b and the last perpendicular to the bc plane, 90° apart.", "Up to 11 eV, the mean ε₂, smoothed by 0.1 eV, has 6 peaks, of which the lowest in energy and the most prominent are 1.1 at 4.8 eV, 3.6 at 5.5 eV, 1.5 at 6.1 eV and 1.5 at 6.9 eV."]}, "run_times": {"this_property": ["HSE06 single point with band energies (80 atoms, 8 k-points, bands at 4 k-points): 36 s on 16 vCPUs (AMD EPYC).", "r²SCAN+rVV10 single point with independent-particle optics (80 atoms, 30 k-points, 275 bands, k·p interpolation between the k-points): 54 s on 16 vCPUs (AMD EPYC).", "r²SCAN+rVV10 single point with independent-particle optics (80 atoms, 30 k-points, 1 k-point for the optics, 106 empty bands): 42 s on 16 vCPUs (AMD EPYC).", "Together these used 35 vCPU-minutes."]}}